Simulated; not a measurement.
{"formula": "LiAc2RhO6", "space_group": "C2/m", "property": "magnetic ground state among collinear orders", "method": {"name": "r²SCAN", "program": "dft", "known_error": "On oxides and halides that come out as metals without a U in our tests, it told rightly whether a magnet has a net moment or is an antiferromagnet in 25 of 44, and gave moments to 32 of 38 that have no magnetic order."}, "notes": ["The moments are spins alone, and a site's is that within a sphere whose radius is about 0.4 of its atom's shortest bond. That holds only a third to three quarters of a 4d or 5d ion's spin.", "A label such as O1 counts that element's sites, in the structure's order.", "The values with spin–orbit coupling rest on a further run, with no atom moved and the spins started along c. All the others leave it out.", "Without a U, r²SCAN can turn an insulating oxide or halide with moments into a metal.", "The magnetic orders were compared without spin–orbit coupling, which is strong on Rh, and can change which is lowest.", "r²SCAN can give a metal moments that are too large, or that the real one lacks, and can choose the wrong order."], "caution": "Some of these results are doubtful; see the notes after them.", "structure": {"cell": {"a": 9.715, "b": 5.574, "c": 5.667, "beta": 125.56}, "sites": [["Li", "2a", 0, 0, 0], ["Rh", "2d", 0, 0.5, 0.5], ["Ac", "4i", 0.2504, 0, 0.7492], ["O", "4i", 0.2564, 0, 0.2051], ["O", "8j", 0.0266, 0.2553, 0.2839]], "relaxed_in": "r²SCAN", "starting_structure": "a calculated one from the Alexandria database"}, "values": {"magnetic_order": "ferromagnetic", "kind_of_order_is_decided_in_this_method": true, "net_moment_μB_per_formula_unit": 2.0, "magnetisation_T": 0.19, "site_moments_μB": {"Rh": 0.9, "O1": 0.13, "O2": 0.13}, "spin_polarisation_at_fermi_level_percent": -100, "whole_band_gap_of_the_insulating_spin_eV": 3.14, "with_spin_orbit": {"sizes_of_spin_moments_μB": {"Rh": 0.89}, "net_spin_moment_μB_per_formula_unit": 1.98}, "without_it_on_the_same_k_points": {"sizes_of_spin_moments_μB": {"Rh": 0.9}, "net_spin_moment_μB_per_formula_unit": 2.0}, "list_of_orders": [{"order": "parallel spins", "energy_meV_per_magnetic_atom": 0}, {"order": "spins opposed in none of the Rh–Rh pairs at 5.57 Å, 1/4 at 5.61 Å and half at 5.67 Å", "energy_meV_per_magnetic_atom": 18.2}, {"order": "spins opposed in none of the Rh–Rh pairs at 5.57 Å, half at 5.61 Å and none at 5.67 Å", "energy_meV_per_magnetic_atom": 24}, {"order": "spins opposed in none of the Rh–Rh pairs at 5.57 Å, half at 5.61 Å and all at 5.67 Å", "energy_meV_per_magnetic_atom": 33}, {"order": "spins opposed in all of the Rh–Rh pairs at 5.57 Å, half at 5.61 Å and none at 5.67 Å", "energy_meV_per_magnetic_atom": 52}]}, "ground_state": {"method": "r²SCAN", "program": "dft", "energy_above_hull_meV_per_atom": 0}, "notes_on_the_results": {"notes": ["By their coarse meshes of k-points, the list's energies can be several meV off.", "The polarisation is averaged over about 0.1 eV, and is negative since it favours the minority spin.", "The crystal's relaxation began in space group P2_1/c with 20 atoms in the primitive cell, and ended within 0.03 Å of the higher symmetry of space group C2/m.", "This is the lowest state found from ten collinear starts. The list's distances and energies, per Rh, are from rougher runs with fewer k-points, on the structure relaxed from parallel spins. With the two compared states relaxed and with the full k-points, the best other state of short period (spins opposed in none of the pairs at 5.57 Å, half at 5.61 Å and all at 5.67 Å) lies 31 meV per Rh higher. An order that turns over less often, as with two layers up and two down, or unevenly, as with one spin in four, lies closer to parallel spins, at +16.9 meV per Rh with the full k-points, but isn't counted as the best other state. At least one more order whose period is longer than the shortest in its direction lies closer too, and isn't counted either. The list leaves out further states, from +38 up.", "It is a half-metal, with its gap in the majority spin."]}}